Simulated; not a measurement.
{"formula": "Ca5NpN5", "space_group": "C2/m", "property": "Bader charges", "method": {"name": "r²SCAN, with Bader's analysis of the density", "program": "our DFT code", "known_error": "In our tests on over 100 crystals, our DFT code's and VASP's mean charges of an element differed by 0.01 e in the median, and by about 0.3 e at most, in perchlorates, where our DFT code's match a calculation with all the electrons."}, "notes": ["Sites are numbered by element in the order of the structure's list, and are given only where an element's atoms differ by 0.05 e or more.", "A Bader charge is not an oxidation state: in a salt it's usually smaller, and in an alloy it also counts how the atoms share the space.", "Our own script averages the atoms' charges, and gives any maximum of the density on a bond between two like atoms of a non-metal or metalloid to those atoms.", "The values leave out spin–orbit coupling.", "The remaining notes are on the crystal's structure and ground state.", "A partly filled 5f shell has several states in r²SCAN, and a calculation can end in one that is up to 0.1 eV per atom above the lowest, with another gap and another ranking of the magnetic orders.", "The ground state's moments on neptunium are the spins alone, without the orbital moments that spin–orbit coupling brings. The real moments on neptunium, and their order, may be quite different, or they may vanish.", "r²SCAN puts the filled 5f levels of neptunium too high and the empty ones too low, so the real gap may be much wider than r²SCAN's.", "With spin–orbit coupling a gap in r²SCAN is usually too narrow, so it needn't be nearer the real one than the gap without.", "r²SCAN can choose the wrong magnetic order, or give one to a crystal that really has none."], "values": {"mean_charges_e": {"Ca": 1.39, "Np": 2.25, "N": -1.74}, "charges_of_unlike_sites_e": {"Ca1": 1.33, "Ca2": 1.41, "Ca3": 1.4, "N1": -1.74, "N2": -1.72, "N3": -1.78}, "mean_basin_volumes_Å3": {"Ca": 13.4, "Np": 15.7, "N": 17.2}, "electrons_outside_the_atoms_per_formula_unit": 0.46}, "structure": {"cell": {"a": 11.051, "b": 4.901, "c": 6.895, "beta": 108.8}, "sites": [["Ca", "2a", 0, 0, 0], ["Ca", "4i", 0.319, 0, 0.1767], ["Ca", "4i", 0.3298, 0, 0.6542], ["Np", "2c", 0, 0, 0.5], ["N", "2d", 0, 0.5, 0.5], ["N", "4i", 0.1411, 0, 0.3495], ["N", "4i", 0.1505, 0, 0.8005]], "relaxed_in": "r²SCAN", "starting_structure": "a calculated one from the Alexandria database"}, "ground_state": {"method": "r²SCAN", "program": "our DFT code", "energy_above_hull_meV_per_atom": 11, "magnetic_order": "antiferromagnetic"}, "notes_on_the_results": {"notes": ["The density has maxima away from the nuclei, whose 0.46 electrons per formula unit belong to no atom.", "The basins leave out 5% of the cell, where the density is under 0.001 electrons per bohr³ or belongs to no atom."]}, "run_times": {"this_property": ["Our DFT code, r²SCAN single point with Bader charges (22 atoms, 120 k-points, spin-polarised): 1.7 min on 16 vCPUs (Intel Xeon)."]}}